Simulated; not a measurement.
{"material": "amorphous Ga₀.₇Ti₀.₃O₁.₆₅ on GaN", "family": "amorphous insulators on GaN and silicon carbide", "design": {"channel": "GaN", "host": "Ga", "guest": "Ti", "share": 0.3, "nitrogen": 0}, "what": "one cell of amorphous Ga₀.₇Ti₀.₃O₁.₆₅", "formula": "Ga30Ti13O71", "method": "Quenched from the melt with the learned potential PET-MAD, which also gave the vibrations, and relaxed with its cell in r²SCAN (our DFT code). The gap with vibrations is from one snapshot, so its difference from the gap at rest is noisy. A gap is at Γ. It passes over one filled level for every 20 anions, and up to as many empty ones that are spread over fewer than ten atoms. The optical permittivity is from r²SCAN in VASP.", "check_against_measurements": {"summary": "Barriers for holes were compared with 18 photoemission values from three groups, mostly of simple oxides on GaN. A change of insulator within one group's values was 0.63 eV off, against 1.03 eV for predicting no change, but among the metal oxides alone it was hardly better than predicting no change. Barriers for electrons failed the same check (1.6 eV off, no better than no change), and oxynitrides, the interface's own dipole and the other properties are unchecked.", "properties": {"barrier for holes": {"bar": "missed, with an error in a change of 0.63 eV, where 0.5 was allowed and predicting no change gives 1.03", "least_change_taken_as_resolved": "0.65 eV"}}, "failed": {"barrier for electrons": "an error in a change of 1.63 eV, against a bar of 0.50 and 1.60 for predicting no change"}}, "known_limit": "Against 12 measured cases on GaN and SiC, ten of this method's conduction edges were within about 0.8 eV, as often high as low. MgO's was about 3 eV too low, and that of an oxide of Al and Ti 1.5 eV too high. So a change in the barrier for electrons between insulators was no better than predicting none.", "caveats": ["By our own rule, a cell is partly crystallised if its cations' strongest Bragg peak is over half a perfect crystal's. Glassy ones have 0.15 to 0.4 of it, and some lie between.", "The hybrid's gaps of these glasses can miss those of real films by about 2 eV either way. Silica's is 9.9 eV against a measured 8.9 (Afanas'ev and Stesmans, 2000), and MgO's barriers on GaN are 2.3 eV for holes and 0.1 for electrons, against a measured 1.2 and 2.8 (Supardan and colleagues, 2019)."], "quench_ps": 14.4, "partly_crystallised": false, "density_g_cm3": 4.153, "optical_permittivity_zz": 3.452, "gap_ev": {"r2scan": 3.527, "hse06": 4.779, "dielectric_dependent_pbe0": 5.94, "dielectric_dependent_pbe0_with_vibrations": 5.608}, "cations": {"Ga": {"anions_around": 4.467, "median_bond_angstrom": 1.875}, "Ti": {"anions_around": 5.154, "median_bond_angstrom": 1.928}}, "largest_force_left_ev_angstrom": 0.047, "structure_from_learned_potential": {"lattice_angstrom": [[11.577, 0.0, 0.0], [0.0, 11.577, 0.0], [0.0, 0.0, 11.577]], "sites_fractional": [["O", 0.0097, 0.5138, 0.3661], ["O", 0.9196, 0.0818, 0.4087], ["Ti", 0.9536, 0.6681, 0.8481], ["Ga", 0.9713, 0.8005, 0.0754], ["Ga", 0.408, 0.0895, 0.7515], ["O", 0.2417, 0.4535, 0.2848], ["O", 0.8608, 0.5083, 0.1378], ["Ga", 0.2425, 0.9326, 0.5459], ["Ga", 0.2607, 0.5063, 0.1175], ["O", 0.1034, 0.5479, 0.1364], ["Ga", 0.8581, 0.3784, 0.6388], ["O", 0.1817, 0.8277, 0.1452], ["O", 0.4916, 0.1044, 0.6156], ["Ga", 0.0175, 0.5392, 0.5309], ["Ga", 0.7892, 0.0692, 0.321], ["Ga", 0.2203, 0.774, 0.991], ["Ti", 0.2866, 0.0775, 0.3322], ["O", 0.8384, 0.3042, 0.7724], ["Ga", 0.8784, 0.1185, 0.5589], ["O", 0.506, 0.2897, 0.2039], ["O", 0.2964, 0.9092, 0.3875], ["O", 0.4282, 0.7583, 0.1922], ["Ti", 0.9839, 0.5817, 0.2205], ["Ga", 0.9038, 0.0781, 0.0406], ["O", 0.2208, 0.309, 0.6336], ["O", 0.0661, 0.7406, 0.9671], ["O", 0.6881, 0.7494, 0.1527], ["Ga", 0.8502, 0.9495, 0.8112], ["O", 0.0157, 0.6783, 0.6061], ["Ga", 0.7216, 0.9029, 0.6007], ["O", 0.5536, 0.8418, 0.0032], ["O", 0.0873, 0.9037, 0.5599], ["Ti", 0.0937, 0.2723, 0.0279], ["O", 0.5579, 0.0336, 0.1263], ["O", 0.2455, 0.6831, 0.3281], ["Ti", 0.5302, 0.4964, 0.5192], ["Ga", 0.3602, 0.3544, 0.6924], ["O", 0.4175, 0.4804, 0.1636], ["O", 0.3124, 0.9005, 0.9556], ["O", 0.4909, 0.3685, 0.9625], ["O", 0.7034, 0.898, 0.769], ["O", 0.3257, 0.8074, 0.6012], ["O", 0.4251, 0.6296, 0.4979], ["Ga", 0.1236, 0.401, 0.7446], ["Ti", 0.6777, 0.9132, 0.1171], ["O", 0.9505, 0.8235, 0.783], ["O", 0.9414, 0.7285, 0.212], ["O", 0.2862, 0.6201, 0.0029], ["O", 0.612, 0.5679, 0.0568], ["O", 0.6392, 0.4337, 0.4294], ["Ti", 0.8488, 0.3324, 0.1462], ["Ga", 0.9588, 0.2099, 0.7977], ["O", 0.8318, 0.617, 0.7703], ["O", 0.8585, 0.7055, 0.9831], ["Ti", 0.294, 0.5648, 0.4218], ["O", 0.3212, 0.9924, 0.1777], ["O", 0.3718, 0.1442, 0.0175], ["O", 0.866, 0.9827, 0.6475], ["O", 0.3041, 0.2246, 0.3003], ["Ga", 0.4798, 0.7464, 0.5973], ["Ga", 0.2237, 0.5875, 0.8566], ["O", 0.6095, 0.6299, 0.6007], ["Ga", 0.7663, 0.6338, 0.6235], ["O", 0.0106, 0.1658, 0.6432], ["O", 0.5648, 0.8765, 0.5459], ["O", 0.4925, 0.0181, 0.8676], ["O", 0.1835, 0.5311, 0.5162], ["O", 0.7823, 0.9649, 0.014], ["O", 0.236, 0.0903, 0.4928], ["O", 0.467, 0.0693, 0.3629], ["O", 0.0748, 0.2635, 0.4159], ["O", 0.226, 0.7388, 0.8197], ["Ga", 0.5382, 0.7066, 0.0984], ["Ga", 0.1559, 0.9939, 0.129], ["Ga", 0.7638, 0.6254, 0.0815], ["Ti", 0.973, 0.8233, 0.6179], ["O", 0.921, 0.074, 0.8751], ["O", 0.4937, 0.4076, 0.64], ["Ga", 0.5674, 0.8781, 0.8474], ["Ti", 0.2984, 0.8125, 0.2602], ["O", 0.8779, 0.1374, 0.194], ["Ga", 0.3575, 0.2855, 0.9518], ["O", 0.4753, 0.783, 0.7624], ["Ga", 0.3223, 0.8452, 0.762], ["O", 0.2738, 0.4582, 0.7848], ["O", 0.7095, 0.037, 0.5036], ["O", 0.8407, 0.5129, 0.552], ["Ga", 0.3846, 0.3619, 0.2841], ["Ti", 0.5497, 0.0324, 0.4967], ["O", 0.3728, 0.2369, 0.8], ["Ga", 0.1041, 0.3872, 0.3226], ["O", 0.1364, 0.131, 0.039], ["O", 0.1294, 0.0628, 0.273], ["O", 0.8516, 0.3357, 0.3009], ["O", 0.8134, 0.7784, 0.5648], ["O", 0.7267, 0.944, 0.2589], ["O", 0.0491, 0.3072, 0.1918], ["O", 0.287, 0.9943, 0.714], ["Ga", 0.0105, 0.1667, 0.2978], ["O", 0.4067, 0.4351, 0.4232], ["O", 0.7034, 0.3424, 0.1025], ["O", 0.9275, 0.2511, 0.0177], ["Ga", 0.139, 0.204, 0.5521], ["Ga", 0.735, 0.3157, 0.4036], ["Ga", 0.5465, 0.1431, 0.2424], ["O", 0.2377, 0.3644, 0.0283], ["O", 0.6739, 0.1801, 0.3343], ["O", 0.0869, 0.289, 0.8561], ["Ti", 0.5524, 0.4106, 0.0914], ["O", 0.8048, 0.2625, 0.5375], ["O", 0.0679, 0.5465, 0.8317], ["O", 0.0171, 0.4103, 0.6281], ["O", 0.0025, 0.9555, 0.0818], ["Ti", 0.4165, 0.0028, 0.0302]]}, "structure_after_r2scan": {"lattice_angstrom": [[11.68, 0.237, 0.136], [0.237, 11.636, -0.159], [0.136, -0.159, 11.336]], "sites_fractional": [["O", 0.0149, 0.5159, 0.3755], ["O", 0.9159, 0.0872, 0.4057], ["Ti", 0.9569, 0.671, 0.8362], ["Ga", 0.9753, 0.7869, 0.0815], ["Ga", 0.4005, 0.0853, 0.7497], ["O", 0.2413, 0.4521, 0.2899], ["O", 0.853, 0.5074, 0.1527], ["Ga", 0.2386, 0.9344, 0.551], ["Ga", 0.2573, 0.5069, 0.1214], ["O", 0.0978, 0.5416, 0.1376], ["Ga", 0.8651, 0.382, 0.6391], ["O", 0.1804, 0.8292, 0.1449], ["O", 0.4845, 0.0947, 0.6102], ["Ga", 0.022, 0.5443, 0.5434], ["Ga", 0.7818, 0.0625, 0.3341], ["Ga", 0.2211, 0.7738, 0.9875], ["Ti", 0.2781, 0.0787, 0.3302], ["O", 0.8391, 0.3252, 0.7808], ["Ga", 0.892, 0.1241, 0.5658], ["O", 0.5026, 0.2858, 0.1975], ["O", 0.2957, 0.9115, 0.3857], ["O", 0.4303, 0.7639, 0.1877], ["Ti", 0.9786, 0.5764, 0.2287], ["Ga", 0.8999, 0.0586, 0.0413], ["O", 0.229, 0.3118, 0.6268], ["O", 0.0694, 0.742, 0.9596], ["O", 0.6868, 0.7502, 0.1504], ["Ga", 0.8347, 0.9612, 0.818], ["O", 0.0113, 0.6777, 0.641], ["Ga", 0.7223, 0.9045, 0.5916], ["O", 0.5585, 0.8364, 0.995], ["O", 0.0862, 0.8961, 0.5632], ["Ti", 0.0999, 0.2732, 0.0301], ["O", 0.5567, 0.027, 0.1214], ["O", 0.2528, 0.6793, 0.3222], ["Ti", 0.5331, 0.4942, 0.5186], ["Ga", 0.3661, 0.3517, 0.6888], ["O", 0.4157, 0.48, 0.1645], ["O", 0.315, 0.8954, 0.9489], ["O", 0.4961, 0.3644, 0.9587], ["O", 0.6969, 0.9064, 0.7588], ["O", 0.3293, 0.8116, 0.599], ["O", 0.4289, 0.628, 0.4948], ["Ga", 0.1299, 0.3993, 0.7471], ["Ti", 0.6796, 0.9084, 0.1039], ["O", 0.9409, 0.8367, 0.7904], ["O", 0.9456, 0.7257, 0.2244], ["O", 0.2822, 0.618, 0.0069], ["O", 0.6147, 0.5653, 0.0551], ["O", 0.6438, 0.4333, 0.4223], ["Ti", 0.848, 0.3309, 0.1428], ["Ga", 0.9535, 0.2296, 0.8229], ["O", 0.8261, 0.6261, 0.7761], ["O", 0.868, 0.696, 0.9895], ["Ti", 0.2968, 0.567, 0.4253], ["O", 0.3135, 0.9923, 0.1734], ["O", 0.3686, 0.1451, 0.0201], ["O", 0.8586, 0.99, 0.6441], ["O", 0.3027, 0.2247, 0.3065], ["Ga", 0.482, 0.7447, 0.5936], ["Ga", 0.2224, 0.5856, 0.8576], ["O", 0.6119, 0.6272, 0.5984], ["Ga", 0.7654, 0.6371, 0.6256], ["O", 0.0131, 0.1709, 0.6533], ["O", 0.5672, 0.8671, 0.5378], ["O", 0.4859, 0.015, 0.8652], ["O", 0.1864, 0.547, 0.5265], ["O", 0.781, 0.955, 0.989], ["O", 0.2303, 0.0884, 0.4961], ["O", 0.4658, 0.0652, 0.3531], ["O", 0.0716, 0.2664, 0.4223], ["O", 0.2347, 0.7321, 0.8151], ["Ga", 0.542, 0.7072, 0.0924], ["Ga", 0.1451, 0.9936, 0.1304], ["Ga", 0.7649, 0.6196, 0.079], ["Ti", 0.9696, 0.8277, 0.626], ["O", 0.9084, 0.0886, 0.8805], ["O", 0.4986, 0.4054, 0.6393], ["Ga", 0.5655, 0.8761, 0.839], ["Ti", 0.297, 0.8107, 0.2582], ["O", 0.8772, 0.149, 0.1747], ["Ga", 0.3644, 0.2856, 0.9524], ["O", 0.4757, 0.7801, 0.7594], ["Ga", 0.3225, 0.8463, 0.7667], ["O", 0.2786, 0.4525, 0.7902], ["O", 0.6996, 0.0227, 0.481], ["O", 0.8483, 0.5163, 0.5544], ["Ga", 0.3822, 0.3581, 0.2848], ["Ti", 0.5395, 0.0181, 0.4863], ["O", 0.3763, 0.2353, 0.7969], ["Ga", 0.1081, 0.3846, 0.3289], ["O", 0.1202, 0.1234, 0.0351], ["O", 0.1228, 0.0715, 0.2751], ["O", 0.8653, 0.3229, 0.3066], ["O", 0.8181, 0.7768, 0.5637], ["O", 0.7494, 0.9509, 0.2324], ["O", 0.0576, 0.3053, 0.1951], ["O", 0.2793, 0.9953, 0.7185], ["Ga", 0.9972, 0.1813, 0.2975], ["O", 0.408, 0.4336, 0.4253], ["O", 0.7026, 0.342, 0.1062], ["O", 0.9381, 0.2928, 0.0075], ["Ga", 0.1376, 0.2095, 0.5576], ["Ga", 0.7404, 0.3111, 0.404], ["Ga", 0.5486, 0.1429, 0.2385], ["O", 0.2412, 0.361, 0.0336], ["O", 0.6745, 0.1829, 0.3273], ["O", 0.0975, 0.2866, 0.855], ["Ti", 0.5517, 0.4115, 0.0902], ["O", 0.8046, 0.2624, 0.5443], ["O", 0.0707, 0.5445, 0.8308], ["O", 0.0232, 0.4098, 0.6293], ["O", 0.9955, 0.9432, 0.0916], ["Ti", 0.4117, 0.0022, 0.0304]]}, "run_times": ["r²SCAN and HSE06 on the channel's crystal in our DFT code (4 atoms): 11 s on 16 vCPUs (Intel Xeon).", "melt, quench and vibrations of the glass with PET-MAD, 6 runs (114 atoms): 1,312 to 3,942 s each on 4 vCPUs (AMD EPYC, Intel Xeon).", "r²SCAN relaxation of the glass in our DFT code, 6 runs (114 atoms): 257 to 960 s each on 16 vCPUs (AMD EPYC, Intel Xeon).", "levels of the glass in our DFT code, once with HSE06 and twice with dielectric-dependent PBE0, 6 runs (114 atoms): 387 to 901 s each on 16 vCPUs (AMD EPYC, Intel Xeon).", "melt and quench of the insulator on the channel with PET-MAD, 10 runs (299 atoms): 1,217 to 10,978 s each on 16 vCPUs (AMD EPYC).", "r²SCAN relaxation of the stack in our DFT code, 10 runs (389 atoms): 311 to 1,018 s each on 16 vCPUs (AMD EPYC, Intel Xeon)."]}